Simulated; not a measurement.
{"formula": "ZrTi2Co3", "space_group": "P4/mmm", "property": "plasma frequency and Fermi velocity", "method": {"name": "r²SCAN", "program": "The DFT code and BoltzTraP2 26.3.1", "known_error": "In our tests on 28 metals, its plasma frequencies missed the measured ones by 13% in the median and were mostly too high, most of all in the magnets Fe and FeSn, at 1.7 and 2.6 times the measured."}, "notes": ["BoltzTraP2 interpolated the bands from 216 irreducible k-points. The sums over the Fermi surface are at 300 K, without spin–orbit coupling. The plasma frequency is Drude's, unscreened. All electrons are taken to have one mean free path λ, which isn't calculated. Correlations that make electrons heavier are left out.", "These are the figures of the magnetic order that is given, and can change much with that order.", "The remaining notes are on the crystal's structure and ground state.", "r²SCAN puts the magnetic metals Cr, Fe and Co too low in energy beside many of their compounds, so one that has been made can seem unstable, most of all where that element is among its competing phases.", "r²SCAN can give a metal moments that are too large, or that the real one lacks, and can choose the wrong order."], "values": {"plasma_frequency_eV": 4.04, "rms_fermi_velocity_1e5_m_per_s": 4.07, "resistivity_times_mean_free_path_1e-16_ohm_m2": 13.1, "lowest_plasma_frequency_eV": 3.12, "highest_plasma_frequency_eV": 4.42, "resistivity_times_mean_free_path_along_best_axis_1e-16_ohm_m2": 11.1, "resistivity_times_mean_free_path_along_worst_axis_1e-16_ohm_m2": 20.8, "spin_polarisation_of_current_percent": 50}, "structure": {"cell": {"a": 3.047, "c": 9.266}, "sites": [["Zr", "1a", 0, 0, 0], ["Ti", "2g", 0, 0, 0.3403], ["Co", "1d", 0.5, 0.5, 0.5], ["Co", "2h", 0.5, 0.5, 0.1892]], "relaxed_in": "r²SCAN", "starting_structure": "a calculated one from the Alexandria database"}, "ground_state": {"method": "r²SCAN", "program": "dft", "energy_above_hull_meV_per_atom": 24, "magnetic_order": "ferromagnetic"}, "notes_on_the_results": {"notes": ["The plasma frequency is 4.42 eV in the ab plane and 3.12 along c, with a root mean square of 4.04.", "The resistivity times λ is 11.1 × 10⁻¹⁶ Ω m² in the ab plane and 20.8 along c, with a harmonic mean of 13.1.", "The mean plasma frequency is 3.49 eV for the majority spin and 2.03 eV for the minority spin, which add in squares. In these sums the two spins have 0.43 and 0.11 states per eV and atom, with root-mean-square velocities of 3.94 and 4.59 × 10⁵ m/s. With one relaxation time, the current's spin polarisation is 50%, in favour of the majority spin."]}, "run_times": {"this_property": ["r²SCAN single point with band energies (6 atoms, 1,024 k-points, bands at 98 k-points, spin-polarised): 28 s on 4 vCPUs (AMD EPYC).", "r²SCAN single point with band energies, 2 runs (6 atoms, 1,024 k-points, spin-polarised): 12 s (bands at 216 k-points) and 18 s (bands at 320 k-points) on 16 vCPUs (AMD EPYC).", "BoltzTraP2, band interpolation and Boltzmann transport, 2 runs (6 atoms, 11 bands): 7 s (98 irreducible k-points) and 8 s (216 irreducible k-points) on 4 vCPUs (Intel Xeon).", "Together these used 11 vCPU-minutes."]}}